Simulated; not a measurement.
{"formula": "Mg2InIrO6", "space_group": "R3", "property": "Bader charges", "method": {"name": "r²SCAN, with Bader's analysis of the density", "program": "our DFT code", "known_error": "In our tests on over 100 crystals, our DFT code's and VASP's mean charges of an element differed by 0.01 e in the median, and by about 0.3 e at most, in perchlorates, where our DFT code's match a calculation with all the electrons."}, "notes": ["Sites are numbered by element in the order of the structure's list, and are given only where an element's atoms differ by 0.05 e or more.", "A range is over the atoms of one site, which the magnetic order or its distortion makes unlike.", "A Bader charge is not an oxidation state: in a salt it's usually smaller, and in an alloy it also counts how the atoms share the space.", "Our own script averages the atoms' charges, and gives any maximum of the density on a bond between two like atoms of a non-metal or metalloid to those atoms.", "The values leave out spin–orbit coupling.", "The remaining notes are on the crystal's structure and ground state.", "The magnetic orders were compared without spin–orbit coupling, which is strong on Ir, and can change which is lowest.", "r²SCAN can choose the wrong magnetic order, or give one to a crystal that really has none."], "caution": "The crystal's structure or ground state is in some doubt; see the notes after the results.", "values": {"mean_charges_e": {"Mg": 1.76, "In": 1.95, "Ir": 2.05, "O": -1.25}, "charges_of_unlike_sites_e": {"O1": -1.26, "O2": {"from": -1.27, "to": -1.19}}, "mean_basin_volumes_Å3": {"Mg": 4.7, "In": 11.8, "Ir": 11.5, "O": 12.9}}, "structure": {"cell": {"a": 5.22, "c": 14.03}, "sites": [["Mg", "3a", 0, 0, 0], ["Mg", "3a", 0, 0, 0.4927], ["In", "3a", 0, 0, 0.209], ["Ir", "3a", 0, 0, 0.6963], ["O", "9b", 0.0121, 0.7154, 0.6049], ["O", "9b", 0.0256, 0.3394, 0.7658]], "relaxed_in": "r²SCAN", "starting_structure": "a calculated one from the Alexandria database"}, "ground_state": {"method": "r²SCAN", "program": "our DFT code", "energy_above_hull_meV_per_atom": 74, "magnetic_order": "antiferromagnetic"}, "notes_on_the_results": {"notes": ["The remaining notes are on the crystal's structure and ground state.", "In its magnetic order, a distortion strains the crystal by up to 0.8% and shifts atoms by up to 0.05 Å, which is averaged out in the structure that is given.", "Without a U, the gap in r²SCAN of a compound with moments on an open d shell can be several times too narrow.", "By the formula's charges, its Ir has four 5d electrons, and in an octahedron spin–orbit coupling usually leaves such an ion with no moment (J = 0). So the real crystal may well have no moments on Ir, and no order of them. In our tests K₂OsBr₆ and Ba₂YIrO₆ kept their moments even with the coupling, though both are really non-magnetic (Warzanowski et al., doi:10.1103/PhysRevB.108.125120, 2023; and Hammerath et al., arXiv:1707.06027, 2017)."]}, "run_times": {"this_property": ["Our DFT code, r²SCAN single point with Bader charges (20 atoms, 256 k-points, spin-polarised): 69 s on 16 vCPUs (AMD EPYC)."]}}